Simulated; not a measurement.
{"formula": "Sr2Mg3", "space_group": "Cmce", "property": "relaxed structure and formation energy", "method": {"name": "r²SCAN", "program": "dft", "known_error": "On alloys and other crystals with few anions or none in our tests, it missed measured formation enthalpies by 0.05 eV per atom and volumes by 1.5% on average. Its competing phases and elements may have used any of our builds. Put on one zero, their energies agreed within 0.13 meV per atom in nine of ten, but about one magnetic run in fifty ended in another state."}, "notes": ["A learned potential took the relaxation's first steps, and DFT finished it. No distortion of lower symmetry was looked for, except any that an order of spins or orbitals brings, so the crystal may be unstable against one.", "The hull is built from a list of measured and predicted phases of these elements, in the same method. Most of those were relaxed by a learned potential and then loosely by DFT, which in a few left the potential's cell as it was.", "The states at the Fermi level are averaged over about 0.1 eV.", "A label such as Mg1 counts that element's sites, in the structure's order.", "The formation energy is relative to fcc Sr (ferromagnetic in r²SCAN, unlike the real metal; the moments lower that metal by about 8 meV per Sr atom) and hcp Mg."], "structure": {"cell": {"a": 6.323, "b": 11.926, "c": 9.472}, "sites": [["Sr", "8f", 0, 0.1599, 0.4031], ["Mg", "4a", 0, 0, 0], ["Mg", "8e", 0.25, 0.4084, 0.25]], "relaxed_in": "r²SCAN", "before_relaxation": {"source": "a calculated one from the Alexandria database", "space_group": "Cmce", "cell": {"a": 6.381, "b": 11.777, "c": 9.463}, "sites": [["Sr", "8f", 0, 0.1593, 0.4033], ["Mg", "4a", 0, 0, 0], ["Mg", "8e", 0.25, 0.4069, 0.25]]}}, "values": {"formation_energy_eV_per_atom": -0.035, "energy_above_hull_meV_per_atom": 65, "cohesive_energy_eV_per_atom": 1.78, "band_gap_eV": 0.0, "states_at_fermi_level_per_eV_per_atom": 0.74, "unenhanced_sommerfeld_coefficient_mJ_per_K2_per_mol_of_atoms": 1.75, "density_g_per_cm3": 2.31, "volume_Å3_per_atom": 35.71, "magnetic_order": "none", "dimensions_of_bonding": 3, "is_polar": false, "nearest_neighbours_Å": {"Mg–Mg": 3.05, "Sr–Mg": 3.66}, "neighbours": {"Sr": "10 Mg at 3.66 to 4.27 Å and 5 Sr (1 at 4.23, 2 at 4.24 and 2 at 4.29 Å)", "Mg1": "4 Mg at 3.05 Å and 8 Sr (4 at 3.80, 2 at 4.16 and 2 at 4.27 Å) [icosahedron]", "Mg2": "4 Mg (2 at 3.05 and 2 at 3.16 Å) and 6 Sr (2 at 3.66, 2 at 3.69 and 2 at 3.74 Å)"}, "lowest_mixture_of_other_formulas": [{"formula": "SrMg2", "space_group": "P6_3/mmc", "share_of_atoms": 0.9, "formation_energy_eV_per_atom": -0.111, "structure_is_from": "the Materials Project"}, {"formula": "Sr", "share_of_atoms": 0.1}], "energy_above_that_mixture_meV_per_atom": 65}, "notes_on_the_results": {"notes": ["Another structure of this formula, one from Alexandria in space group Fdd2, lies 4 meV per atom above the crystal, which counts as a tie, and has nearly the same volume.", "No lower state came from starting with parallel or opposed spins. The first, coarse run had moments, which died in the relaxation."]}, "run_times": {"relaxation_and_ground_state": ["The learned potential PET-MAD, first guess at the structure, which DFT may not use (10 atoms): 13 s on 4 vCPUs (Intel Xeon).", "r²SCAN single point, 6 runs (10 atoms): from 15 s (108 k-points, light settings) to 71 s (108 k-points, spin-polarised, light settings) on 4 vCPUs (Intel Xeon), summing to 4.3 min.", "r²SCAN single point, 3 runs (spin-polarised, light settings): from 11 s (20 atoms, 54 k-points) to 22 s (10 atoms, 108 k-points) on 16 vCPUs (Intel Xeon), summing to 50 s.", "r²SCAN relaxation, 3 runs (10 atoms): from 12 s (320 k-points, 4 steps) to 49 s (96 k-points, spin-polarised, 6 steps) on 16 vCPUs (Intel Xeon), summing to 91 s.", "r²SCAN single point with band energies (10 atoms, 160 k-points, bands at 134 k-points): 15 s on 16 vCPUs (Intel Xeon).", "Together these used 60 vCPU-minutes."]}}